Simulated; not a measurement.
{"formula": "Rb2PtSb2", "space_group": "Cmcm", "property": "spin–orbit splittings at the band edges", "method": {"name": "r²SCAN with spin–orbit coupling", "program": "dft", "known_error": "In our tests on 11 semiconductors with no atom heavier than tellurium, r²SCAN's split-off energies were typically 5% under the measured ones (in Carrier and Wei, arXiv:cond-mat/0403409), while its gaps are usually too narrow, and its spin splittings have had only one test against measurement (Sakano et al., arXiv:1205.3005)."}, "notes": ["The bands, and so the gap, were made self-consistent with spin–orbit coupling, with no atom moved.", "The crystal has an inversion, which with time reversal keeps every level twofold, so no band's spins are split.", "Coordinates of k are in the reciprocal axes of the conventional cell.", "The remaining notes are on the crystal's structure and ground state.", "Without spin–orbit coupling, a narrow gap in r²SCAN+rVV10 of a compound of Sb, Te, Hg or Tl can be too wide as well as too narrow."], "structure": {"cell": {"a": 7.169, "b": 14.69, "c": 6.63}, "sites": [["Rb", "4c", 0, 0.1962, 0.25], ["Rb", "4c", 0, 0.5994, 0.25], ["Pt", "4a", 0, 0, 0], ["Sb", "8g", 0.196, 0.8951, 0.25]], "relaxed_in": "r²SCAN+rVV10", "starting_structure": "a calculated one from the Alexandria database"}, "values": {"r²SCAN_gap_without_the_coupling_eV": 0.82, "r²SCAN_gap_with_the_coupling_eV": 0.77, "valence_top_at": "near k = (0.46, 0.04, 0)", "conduction_bottom_at": "near k = (0.48, 0.02, 0)", "valence_spin_splitting_meV": 0, "valence_spin_splitting_coefficient_α_eV_Å": 0, "conduction_spin_splitting_meV": 0, "conduction_spin_splitting_coefficient_α_eV_Å": 0}, "ground_state": {"method": "r²SCAN+rVV10", "program": "dft", "energy_above_hull_meV_per_atom": 0, "magnetic_order": "none"}, "notes_on_the_results": {"notes": ["Without the coupling, neither edge is a threefold level that lies clear of the other bands, so no split-off energy is given."]}, "run_times": {"this_property": ["r²SCAN single point, 2 runs (10 atoms): 10 s (36 k-points) and 22 s (120 k-points) on 4 vCPUs.", "r²SCAN single point with band energies (10 atoms, 90 k-points, bands at 86 k-points): 8 s on 16 vCPUs (AMD EPYC).", "r²SCAN single point with band energies (10 atoms, 90 k-points, bands at 38 k-points): 32 s on 4 vCPUs (Intel Xeon).", "r²SCAN+SOC single point with band energies (10 atoms, 48 k-points, with a search for the band edges over many further k-points): 23 s on 16 vCPUs (Intel Xeon).", "Together these used 13 vCPU-minutes."]}}